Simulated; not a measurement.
{"formula": "ZrSiO4", "space_group": "I4_1/amd", "property": "a dopant's or impurity's charge states, levels and formation energy", "of": {"defect": "interstitial Mg"}, "series": ["Guests between the atoms in ZrSiO4 (I4_1/amd)", "Mg between the atoms in different crystals"], "results": {"r²SCAN": {"method": {"name": "r²SCAN supercell at one k-point, searched from several starting structures in PBEsol, corrected for its size, and set against HSE06's band edges, with the energies of the states that are stable or nearly so from a larger supercell of 252 atoms", "program": "VASP 6.6.1 for the supercells and the alignment of the band edges, and our DFT code for the host's permittivities, gap in HSE06 and competing phases, with our own scripts for the search, the relaxations and the size correction", "known_error": "As it's run here, against 10 measured levels of interstitials (all in Si or Ge), this method was 0.08 eV off on average, or 7% of the gap (18% at worst), where guessing mid-gap is 27% off. Any that it didn't find in the gap (2) count as at its edge. That passed our mark. The tests of the method as it's run here weren't blind: the calculation, and our rules for which values count, were refined after results on those cases had been seen, though nothing was fitted to them. Formation energies were checked only for 8 interstitial 3d metals in Si, and were 0.43 eV (16%) from measured ones on average, and mostly too low.", "formation_energies": "They are VASP's, all raised by 0.01 eV, which is our DFT code's difference from it on single points at a charge of +2, each with its own elements. That is because VASP's PAW files here are lighter."}, "values": {"host_band_gap_in_HSE06_eV": 6.45, "stable_charges": [2, 1, 0], "further_charges_may_be_stable": true, "transition_levels": [{"charges": "+2/+1", "above_valence_band_eV": 5.29, "below_conduction_band_eV": 1.16}, {"charges": "+1/0", "above_valence_band_eV": 5.33, "below_conduction_band_eV": 1.12}], "formation_energy_with_fermi_level_at_valence_band_top_eV": {"+2": -5.48, "+1": -0.19, "0": 5.14}, "formation_energy_with_fermi_level_in_mid_gap_eV": 0.97, "growth_for_these_energies": {"favours_the_defect": "most", "chemical_potentials_from_elements_at_0_K_eV": {"Mg": -1.48}, "in_equilibrium_with": ["solid ZrSi from the Materials Project", "solid Mg₂SiO₄ from the Materials Project", "solid ZrO₂ from the Materials Project"]}, "unpaired_electrons": {"+2": 0, "+1": 1, "0": 0}, "capture_of_a_carrier": {"charge_before": 1, "captures": "hole", "zero_phonon_line_eV": 5.29, "relaxation_energy_eV": 0.67, "mean_phonon_energy_meV": 94, "huang_rhys_factor": 7.1, "classical_barrier_to_nonradiative_capture_eV": 8.0, "emission_peak_if_radiative_eV": 4.62, "emission_width_at_300_K_eV": 0.61}}, "bader_charges": {"method": "Bader's partition of r²SCAN's density in our DFT code, on VASP's structures and spins, in units of e. They are usually much smaller than formal charges.", "by_the_cell's_charge": {"+2": {"guest": 1.73, "nearest_neighbours": [{"element": "O", "count": 6, "mean_charge": -1.58, "in_the_perfect_crystal": -1.52}]}, "+1": {"guest": 1.73, "nearest_neighbours": [{"element": "O", "count": 6, "mean_charge": -1.59, "in_the_perfect_crystal": -1.52}]}, "0": {"guest": 1.74, "nearest_neighbours": [{"element": "O", "count": 4, "mean_charge": -1.54, "in_the_perfect_crystal": -1.52}]}, "−1": {"guest": 1.73, "nearest_neighbours": [{"element": "O", "count": 4, "mean_charge": -1.55, "in_the_perfect_crystal": -1.52}]}}}, "second_code": {"method": "Our DFT code repeated the stable states in r²SCAN as single points on VASP's structures and spins, with its own PAW files and its own energies of the elements. It then searched each for a lower electronic state, with the spin free and the atoms held. The structures, the band edges, any change in a larger supercell and any hydrogen-like estimate are taken from the first calculation, so those aren't checked.", "levels_above_valence_band": {"(+2/+1)": {"VASP_eV": 5.29, "dft_eV": 5.29, "difference_as_percent_of_the_gap": 0.0}, "(+1/0)": {"VASP_eV": 5.33, "dft_eV": 5.35, "difference_as_percent_of_the_gap": 0.4}}, "formation_energy_from_the_elements_in_mid_gap": {"VASP_eV": -0.53, "dft_eV": -0.51, "difference_as_percent": 2.8}, "search_by_charge": {"+2": "It found no state more than 0.05 eV lower.", "+1": "It found no state more than 0.05 eV lower.", "0": "It found no state more than 0.05 eV lower.", "−1": "It found no state more than 0.05 eV lower."}}, "g0w0": {"method": "Our DFT code ran G₀W₀ from r²SCAN, without spin–orbit coupling, on the host's own cell, with a k-mesh of 3×3×3, and on the defect's closed shells, with the supercell's 96 sites and one k-point. A closed shell's quasiparticle gives the level with the atoms held, and our own code corrects that for the cell's size, taking its charge as a point. VASP's energy of the relaxation that follows is added where an electron leaves, and subtracted where one arrives. A level that takes several electrons at once is the mean of its steps. These levels weren't converged in the cell's size or checked against measurements, and a d or f level can depend strongly on the functional from which G₀W₀ starts.", "host's_gap_eV": 7.19, "levels": {"(+2/+1)": {"r²SCAN's_level_as_percent_of_HSE06's_gap": 82, "G₀W₀'s_level_above_its_valence_band_eV": 5.88, "as_percent_of_its_gap": 82, "steps": [{"from_charge": 2, "to_charge": 1, "G₀W₀'s_level_with_the_atoms_held_eV": 6.41, "r²SCAN's_relaxation_energy_eV": 0.48, "change_in_a_larger_supercell_eV": -0.05}]}, "(+1/0)": {"r²SCAN's_level_as_percent_of_HSE06's_gap": 83, "G₀W₀'s_level_above_its_valence_band_eV": 5.5, "as_percent_of_its_gap": 77, "steps": [{"from_charge": 0, "to_charge": 1, "G₀W₀'s_level_with_the_atoms_held_eV": 2.84, "r²SCAN's_relaxation_energy_eV": 2.64, "change_in_a_larger_supercell_eV": 0.02}]}}}}, "HSE06": {"method": {"name": "HSE06 supercell at one k-point, with the atoms relaxed from where r²SCAN left them after a search in PBEsol, and corrected for its size, with r²SCAN's changes of energy in a larger supercell of 252 atoms", "program": "Our DFT code, after the semilocal runs in VASP 6.6.1, with our own scripts for the search, the relaxations and the size correction", "known_error": "As it's run here, against 9 measured levels of interstitials (all in Si or Ge), this method was 0.13 eV off on average, or 12% of the gap (28% at worst), where guessing mid-gap is 26% off. Any that it didn't find in the gap (2) count as at its edge. That missed our pass mark, since it lacked over a fifth of the levels. It gave no value for 1 more. The tests of the method as it's run here weren't blind: the calculation, and our rules for which values count, were refined after results on those cases had been seen, though nothing was fitted to them."}, "values": {"host_band_gap_eV": 6.46, "stable_charges": [2, 1, 0], "further_charges_may_be_stable": true, "transition_levels": [{"charges": "+2/+1", "above_valence_band_eV": 5.25, "below_conduction_band_eV": 1.21}, {"charges": "+1/0", "above_valence_band_eV": 5.37, "below_conduction_band_eV": 1.09}], "capture_of_a_carrier": {"charge_before": 1, "captures": "hole", "zero_phonon_line_eV": 5.25, "relaxation_energy_eV": 0.99, "mean_phonon_energy_meV": 88, "huang_rhys_factor": 11.2, "classical_barrier_to_nonradiative_capture_eV": 4.57, "emission_peak_if_radiative_eV": 4.26, "emission_width_at_300_K_eV": 0.72}}, "second_code": {"method": "For a random sample, VASP repeated this study in HSE06 with its own PAW files, from the same structures of r²SCAN's, which it relaxed. It shares the host's gap, the step from the supercell's k-point to the valence-band top, the permittivity and r²SCAN's changes in a larger supercell. It tried only the spins that r²SCAN had, and made no search for a lower state.", "no_value": "Its levels aren't settled, since not every run finished soundly."}}, "DD-RSH-CAM": {"method": {"name": "DD-RSH-CAM supercell at one k-point, with the atoms relaxed from where r²SCAN left them after a search in PBEsol, and corrected for its size, with r²SCAN's changes of energy in a larger supercell of 252 atoms", "program": "Our DFT code, after the semilocal runs in VASP 6.6.1, with our own scripts for the search, the relaxations and the size correction", "known_error": "As it's run here, against 9 measured levels of interstitials (all in Si or Ge), this method was 0.23 eV off on average, or 20% of the gap (54% at worst), and mostly too high, where guessing mid-gap is 26% off. Any that it didn't find in the gap (2) count as at its edge. That missed our pass mark, since it lacked over a fifth of the levels. It gave no value for 1 more. The tests of the method as it's run here weren't blind: the calculation, and our rules for which values count, were refined after results on those cases had been seen, though nothing was fitted to them."}, "values": {"host_band_gap_eV": 8.0, "stable_charges": [2, 1, 0], "further_charges_may_be_stable": true, "transition_levels": [{"charges": "+2/+1", "above_valence_band_eV": 6.16, "below_conduction_band_eV": 1.84}, {"charges": "+1/0", "above_valence_band_eV": 6.7, "below_conduction_band_eV": 1.3}], "capture_of_a_carrier": {"charge_before": 1, "captures": "hole", "zero_phonon_line_eV": 6.16, "relaxation_energy_eV": 1.07, "mean_phonon_energy_meV": 89, "huang_rhys_factor": 12.0, "classical_barrier_to_nonradiative_capture_eV": 6.01, "emission_peak_if_radiative_eV": 5.08, "emission_width_at_300_K_eV": 0.75}}, "second_code": {"method": "For a random sample, VASP repeated this study in DD-RSH-CAM with its own PAW files, from the same structures of r²SCAN's, which it relaxed. It shares the host's gap, the step from the supercell's k-point to the valence-band top, the permittivity and r²SCAN's changes in a larger supercell. It tried only the spins that r²SCAN had, and made no search for a lower state.", "no_value": "Its levels aren't settled, since not every run finished soundly."}}}, "agreement": "The functionals r²SCAN, HSE06 and DD-RSH-CAM agree that this defect can turn positive (a donor level), and that it is stable at a charge of +2, +1 and 0. A level counts here however deep it is, and needn't dope the crystal. Further charges may be stable in each. Of the levels that can be compared, (+2/+1) differs most: r²SCAN, HSE06 and DD-RSH-CAM put it 82%, 81% and 77% of the way up their gaps, and differ by 5% of the gap. These results aren't independent: the hybrids start from r²SCAN's structures and spins, or from each other's, and try no other charge, and r²SCAN takes HSE06's band edges.", "formation_energy_from_the_elements_in_mid_gap": {"about": "The guest comes from its element at 0 K, and any atom that it replaces returns to its own, so no compound limits their chemical potentials. The Fermi level is in the middle of HSE06's gap, and each method has its own lowest charge there. The elements have r²SCAN's structures and magnetic orders in each method, but for weak moments and moves worth under 0.05 eV, and any change that r²SCAN found in a larger supercell is added in each. Unless it's noted otherwise, the r²SCAN and rev-vdW-DF2 values are VASP's, shifted by our DFT code's difference from it on single points in r²SCAN. The HSE06 value comes from the same code and supercells as its levels, with no dispersion forces. The rev-vdW-DF2 value comes from single points in VASP on r²SCAN's structures and spins, at each charge within 0.5 eV of the lowest in r²SCAN. HSE06's and rev-vdW-DF2's formation energies haven't been checked against measurements.", "r²SCAN": {"program": "VASP, shifted towards our DFT code", "charge": 2, "energy_eV": -0.51}, "HSE06": {"program": "our DFT code", "charge": 2, "energy_eV": -0.4, "by_charge_with_fermi_level_at_valence_band_top_eV": {"+2": -6.86, "+1": -1.61, "0": 3.75}}, "rev-vdW-DF2": {"program": "VASP, shifted towards our DFT code", "charge": 2, "energy_eV": -0.25}, "agreement": {"on_the_sign": "they agree", "spread_eV": 0.26, "spread_as_percent_of_the_mean_size": 67}}, "explaining_quantities": {"about": "These are for the first supercell, and the charges that came out stable, except those whose energy is only an estimate. Each functional relaxes from the last one's structure, and stops once it's predicted to gain under 8 meV more (16 in r²SCAN, after its first step), so distances may be a few hundredths of an Å off its own minimum, or still the last one's. One k-point can split bonds that should be equal, by as much as 6% for a soft centre in a narrow gap, and so a splitting of that size doesn't show a real distortion. A guest's move off its site may be false too. Orbitals are Kohn–Sham ones at the supercell's one k-point, which misses the band edges, and count from that functional's own valence-band top with no correction for the cell's charge, so they aren't transition levels. The nearest atoms needn't all be bonded.", "host_band_edges_on_r²SCAN's_structure_with_the_mean_potentials_aligned": {"r²SCAN": {"valence_band_top_eV": 0.0, "conduction_band_bottom_eV": 5.23}, "HSE06": {"valence_band_top_eV": -0.82, "conduction_band_bottom_eV": 5.63}}, "host_static_permittivity_in_r²SCAN_principal_values": [11.9, 12.6, 12.6], "r²SCAN": {"moments_and_shares": "within VASP's atomic spheres", "by_charge": {"+2": {"nearest_atoms_Å": {"O": [1.91, 1.91, 2.04, 2.05, 2.1, 2.12]}, "largest_move_of_a_host_atom_Å": 0.29, "the_cell's_moment_μB": 0, "highest_filled_orbital": {"eV": -0.09, "percent_on_the_guest": 0}, "lowest_empty_orbital": {"eV": 4.98, "percent_on_the_guest": 1}}, "+1": {"nearest_atoms_Å": {"O": [1.93, 1.93, 2.05, 2.05, 2.14, 2.14]}, "largest_move_of_a_host_atom_Å": 0.28, "the_cell's_moment_μB": 1, "moment_on_the_guest_μB": 0.01, "highest_filled_orbital": {"eV": 4.78, "percent_on_the_guest": 1}, "lowest_empty_orbital": {"eV": 4.99, "percent_on_the_guest": 1}}, "0": {"nearest_atoms_Å": {"O": [1.86, 1.87, 1.94, 2.01]}, "largest_move_of_a_host_atom_Å": 1.16, "the_cell's_moment_μB": 0, "highest_filled_orbital": {"eV": 2.61, "percent_on_the_guest": 0}, "lowest_empty_orbital": {"eV": 5.03, "percent_on_the_guest": 0}}, "-1": {"is_settled": false, "nearest_atoms_Å": {"O": [1.87, 1.88, 1.94, 2.0]}, "largest_move_of_a_host_atom_Å": 1.17, "the_cell's_moment_μB": 1, "moment_on_the_guest_μB": 0.0, "highest_filled_orbital": {"eV": 4.88, "percent_on_the_guest": 0}, "lowest_empty_orbital": {"eV": 5.0, "percent_on_the_guest": 0}}}}, "HSE06": {"moments_and_shares": "Hirshfeld's and Voronoi's, in our DFT code", "by_charge": {"+2": {"nearest_atoms_Å": {"O": [1.9, 1.9, 2.04, 2.05, 2.11, 2.12]}, "largest_move_of_a_host_atom_Å": 0.29, "the_cell's_moment_μB": 0, "highest_filled_orbital": {"eV": -0.09, "percent_on_the_guest": 0}, "lowest_empty_orbital": {"eV": 6.19, "percent_on_the_guest": 2}}, "+1": {"nearest_atoms_Å": {"O": [1.92, 1.93, 2.05, 2.05, 2.13, 2.2]}, "largest_move_of_a_host_atom_Å": 0.28, "the_cell's_moment_μB": 1, "moment_on_the_guest_μB": 0.04, "highest_filled_orbital": {"eV": 5.1, "percent_on_the_guest": 5}, "lowest_empty_orbital": {"eV": 6.31, "percent_on_the_guest": 2}}, "0": {"nearest_atoms_Å": {"O": [1.86, 1.87, 1.94, 2.01]}, "largest_move_of_a_host_atom_Å": 1.17, "the_cell's_moment_μB": 0, "highest_filled_orbital": {"eV": 2.91, "percent_on_the_guest": 0}, "lowest_empty_orbital": {"eV": 6.26, "percent_on_the_guest": 1}}, "-1": {"is_settled": false, "nearest_atoms_Å": {"O": [1.88, 1.88, 1.94, 2.0]}, "largest_move_of_a_host_atom_Å": 1.17, "the_cell's_moment_μB": 1, "moment_on_the_guest_μB": 0.02, "highest_filled_orbital": {"eV": 5.5, "percent_on_the_guest": 2}, "lowest_empty_orbital": {"eV": 5.93, "percent_on_the_guest": 2}}}}, "DD-RSH-CAM": {"moments_and_shares": "Hirshfeld's and Voronoi's, in our DFT code", "by_charge": {"+2": {"nearest_atoms_Å": {"O": [1.89, 1.89, 2.04, 2.04, 2.11, 2.12]}, "largest_move_of_a_host_atom_Å": 0.3, "the_cell's_moment_μB": 0, "highest_filled_orbital": {"eV": -0.09, "percent_on_the_guest": 0}, "lowest_empty_orbital": {"eV": 7.74, "percent_on_the_guest": 2}}, "+1": {"nearest_atoms_Å": {"O": [1.9, 1.92, 2.04, 2.04, 2.13, 2.2]}, "largest_move_of_a_host_atom_Å": 0.29, "the_cell's_moment_μB": 1, "moment_on_the_guest_μB": 0.04, "highest_filled_orbital": {"eV": 5.36, "percent_on_the_guest": 4}, "lowest_empty_orbital": {"eV": 7.87, "percent_on_the_guest": 1}}, "0": {"nearest_atoms_Å": {"O": [1.85, 1.86, 1.92, 2.0]}, "largest_move_of_a_host_atom_Å": 1.17, "the_cell's_moment_μB": 0, "highest_filled_orbital": {"eV": 3.34, "percent_on_the_guest": 0}, "lowest_empty_orbital": {"eV": 7.78, "percent_on_the_guest": 1}}, "-1": {"is_settled": false, "nearest_atoms_Å": {"O": [1.86, 1.87, 1.94, 1.98]}, "largest_move_of_a_host_atom_Å": 1.18, "the_cell's_moment_μB": 1, "moment_on_the_guest_μB": 0.03, "highest_filled_orbital": {"eV": 5.49, "percent_on_the_guest": 2}, "lowest_empty_orbital": {"eV": 7.82, "percent_on_the_guest": 1}}}}}, "structure": {"host": {"relaxed_in": "r²SCAN", "relaxed_by": "our DFT code", "origin_choice": 2, "cell": {"a": 6.623, "c": 5.988}, "sites": [["Zr", "4a", 0, 0.75, 0.125], ["Si", "4b", 0, 0.25, 0.375], ["O", "16h", 0, 0.066, 0.1958]], "starting_structure": "a measured one from the Crystallography Open Database"}, "defect_in_r²SCAN": {"supercell_vectors_Å": [[6.623, -6.623, 5.988], [6.623, 6.623, 5.988], [-6.623, -6.623, 5.988]], "the_16_nearest_atoms_from_the_guest_by_charge_Å": {"+2": [["O", -1.86, 0.28, -0.3], ["O", 1.86, 0.28, 0.32], ["O", 0.41, -1.65, -1.12], ["O", -0.42, -1.65, 1.14], ["O", 0.4, 1.36, -1.56], ["O", -0.4, 1.35, 1.58], ["Si", 1.8, 1.57, -0.74], ["Si", -1.81, 1.57, 0.76], ["Zr", 1.81, -1.96, 0.82], ["Zr", -1.82, -1.96, -0.79], ["O", -1.69, -0.62, -2.63], ["O", 1.68, -0.62, 2.66], ["Zr", -1.72, 1.51, -2.25], ["Zr", 1.71, 1.51, 2.28], ["O", -1.77, 2.73, -0.34], ["O", 1.77, 2.73, 0.36]], "+1": [["O", -1.87, 0.36, -0.3], ["O", 1.87, 0.35, 0.31], ["O", 0.44, -1.65, -1.13], ["O", -0.44, -1.65, 1.14], ["O", 0.4, 1.39, -1.57], ["O", -0.4, 1.39, 1.58], ["Si", 1.8, 1.62, -0.74], ["Si", -1.8, 1.62, 0.75], ["Zr", -1.79, -1.9, -0.79], ["Zr", 1.79, -1.9, 0.8], ["O", -1.67, -0.56, -2.66], ["O", 1.68, -0.56, 2.67], ["Zr", -1.72, 1.55, -2.26], ["Zr", 1.72, 1.55, 2.27], ["Si", 1.65, -1.77, -2.23], ["Si", -1.65, -1.76, 2.24]], "0": [["O", 0.02, 1.18, 1.44], ["O", 1.63, -0.03, -0.92], ["O", -1.93, -0.01, -0.23], ["O", 0.19, -1.9, 0.62], ["O", -0.71, 1.15, -2.27], ["O", -0.66, -2.0, -1.67], ["Si", -2.02, 1.26, -1.29], ["Si", 2.46, 1.31, -0.24], ["O", 1.43, 2.39, -0.94], ["Zr", -1.96, 1.27, 1.82], ["Zr", -2.02, -2.18, 0.23], ["Zr", 1.5, -2.19, -1.36], ["O", -1.98, -0.88, 2.12], ["Si", 1.42, -2.11, 1.7], ["O", -1.98, 2.44, -0.21], ["O", 2.62, 1.23, 1.37]], "-1, not settled": [["O", 0.03, 1.22, 1.42], ["O", 1.64, 0.08, -0.92], ["O", -1.93, 0.1, -0.23], ["O", 0.21, -1.89, 0.63], ["O", -0.67, -1.94, -1.67], ["O", -0.71, 1.24, -2.29], ["Si", -2.0, 1.34, -1.29], ["Si", 2.47, 1.39, -0.24], ["Zr", -1.99, -2.11, 0.22], ["Zr", 1.5, -2.11, -1.34], ["Zr", -1.94, 1.33, 1.81], ["O", -1.96, -0.81, 2.14], ["O", 1.44, 2.48, -0.93], ["Si", 1.44, -2.05, 1.71], ["O", -1.97, 2.53, -0.21], ["O", 1.46, -0.84, 2.77]]}}}, "notes": {"on all the methods": ["Charges from +2 to −2 were calculated, in a supercell of 96 atoms whose images lie 11.1 Å apart. There, at one mean-value k-point, away from Γ, VASP relaxed 68 defect structures with PBEsol, and then, with r²SCAN, the best at each charge that the defect held. A relaxation stops, often at its first step in the second functional, once it is predicted to gain under 4 meV more in the first or 8 meV in the second (16 after its first step), and that gain is counted. One that runs out of steps may have up to 50 meV left. The size correction (after Kumagai and Oba) uses a static permittivity of 11.9 to 12.6 by axis. Of the structures in PBEsol, 40 began from random places, at charges of +2, +1, 0 and −1, and two of these came to no usable end. Where PBEsol left other forms near the best there, the lowest few were relaxed in r²SCAN too. Last, five in PBEsol began from the best structure of a nearby charge. That stage, with its finds carried to nearby charges, lowered the first supercell's own state by 0.23 eV at 0 and 0.79 eV at −1. Since the first supercell's size can decide between close structures, two more of them, at charges of +2 and −1, were relaxed in r²SCAN in a larger one too. No clearly lower state came of that.", "At a charge of −1 the defect has more electrons than its kind usually holds. The extra electrons may be trapped on the host's atoms beside it, and no run shows whether they would be lower if trapped far away.", "Only its likeliest places and some random ones were calculated, so a lower one may have been missed.", "A guest that takes a host atom's site, and leaves that atom between the others, can count as this defect too, but the search often misses such forms. The values aren't compared with those of the two as separate defects, which may cost less.", "Only the nearest neighbours are listed, so longer bonds may be left out.", "Every value leaves out spin–orbit coupling, which in r²SCAN hardly changes the host's gap.", "The host was relaxed with its symmetry kept. On a coarser k-mesh that both codes took, VASP's gap with the supercell's PAW files differs from our DFT code's in HSE06 by +0.007 eV (+0.1%), and in DD-RSH-CAM by +0.024 eV (+0.3%).", "DD-RSH-CAM's share of exact exchange comes from the electronic permittivity in r²SCAN, and wasn't made self-consistent. Fitted to the screening in the random-phase approximation on r²SCAN's bands, its inverse range is 1.47 Å⁻¹.", "The search can still miss a lower structure. In 91 settled defects of a random sample, twelve further random starting structures at each charge that they held lowered the least energy at some Fermi level by over 0.1 eV in 11, in r²SCAN's first supercell. The median of those falls was 0.4 eV (17% of the gap), and the largest 1.9 eV. Counting unstable charges too, 27 of 424 states fell by over 0.1 eV. This record's values include no such further random structures.", "At a charge of 0, the stage with random starts replaced the search's earlier state, for a gain of under 0.5 eV. That earlier state didn't go on to any larger supercell or hybrid, where it could be the lower. ", "To scale any error here, 0.1 eV is 1.6% of this crystal's gap in HSE06. The tests and other runs of ours that the methods' notes cite mostly used earlier builds of the programs."], "on r²SCAN": ["Aligned by the mean electrostatic potential, HSE06's valence-band top lies 0.82 eV below r²SCAN's, and its conduction-band bottom 0.40 eV above r²SCAN's, whose gap is 5.23 eV with the supercell's settings. Unless it is said below, a deep level stays put while those edges move, so its depth changes by that edge's shift.", "With r²SCAN, VASP also relaxed the states that are stable or nearly so in a larger supercell, of 252 atoms whose images lie 14.5 Å apart, and corrected them likewise. That changed their energies by +0.02 eV at +2, −0.03 eV at +1, −0.01 eV at 0 and +0.02 eV at −1. The results include those changes, while the structures and the relaxation that follows a capture are the first cell's. Any other charge takes the change of the nearest one that was repeated. Counting from the valence-band top, the first cell alone gave (+2/0) at 5.32 eV; (0/−1) at 5.87 eV. Not all of that is settled.", "At a charge of +2, it has 6 O at 1.91 to 2.12 Å. At a charge of +1, with one unpaired electron and 85% of the atoms' spin on two Zr, it has 6 O at 1.93 to 2.14 Å. At a charge of 0, it has 4 O at 1.86 to 2.01 Å, and one Si atom has moved 1.2 Å away from it. At a charge of −1, with one unpaired electron and 86% of the atoms' spin on two Zr, it has 4 O at 1.87 to 2.00 Å, and one Si atom has moved 1.2 Å away from it.", "From its element at 0 K, whatever else that would form, it costs 1.48 eV less.", "At a charge of +1 the defect can capture a hole from the valence-band top, which frees 5.29 eV. The atoms then move, by 0.9 amu^½ Å in mass-weighted distance, and give 0.67 eV to phonons, so the emission peaks at 4.62 eV. Of that relaxation, 0.37 eV is the correction for the cell's size, mostly for the ions' polarisation beyond it. The motion and its forces are only those within the cell. By the forces that set off that motion, the phonons' mean energy is 94 meV, and so the Huang–Rhys factor is 7.1. That makes the band 0.59 eV wide at half its height in the cold, and 0.61 eV at 300 K. The two states' parabolas cross 8.0 eV up, which is the classical barrier to capture without light. Any error in HSE06's gap passes into these energies. Stiff modes rule the phonons' mean energy, so the Huang–Rhys factor is a lower bound. The hole is taken from its band's edge, though by this method it first traps itself in this crystal, by 0.32 eV, which would lower the zero-phonon line by as much. In our tests of an earlier version of this method in GaN, emission peaks were 0.15 to 0.9 eV too low, or 4 to 26% of its gap.", "At a charge of −1, but for the move of the conduction-band bottom to HSE06's, electrons are bound hardly more deeply than in the perfect crystal, if at all, and may lie on the host. So that charge isn't counted. Whether a charge more negative than 0 is stable isn't known, since that turns on an energy that this method can't give.", "These numbers aren't settled, and are only for information. With the Fermi level at the valence-band top, the formation energy came out at 11.04 eV at a charge of −1. Counted from the valence-band top, the runs put the level (0/−1) at 5.90 eV.", "O₂ is taken as no richer than at 1000 K and 1 bar, and all else is at 0 K. With the Fermi level less than 2.74 eV above the valence-band top its energy is below zero, so it would form until it had pushed the Fermi level back.", "The charge +1 is stable by only 0.02 eV, which is within this method's error, so it may not be stable at all. HSE06 often makes so wide a gap too narrow, by a few tenths of an eV or, in the widest, by over 2 eV, so levels may lie further from one edge or both than is given, and one just inside the true gap may be missed. The edges' error also passes into the formation energies of charged states, and of those with a shallow or localised carrier.", "The chemical potentials rest on energies at 0 K in r²SCAN, by our DFT code, of the elements, the host and any competing phases, each relaxed within its symmetry and searched for lower magnetic states in small cells. Those phases were picked from lists of known and predicted crystals by earlier calculations and learned potentials' estimates, so one may have been missed. Unmeasured cells that seem to be only the host with a little of the guest weren't counted.", "Between the charges +2 and +1 this Mg's Bader charge changes by only 0.01 e, so the carriers that make that difference probably lie mostly on the host's atoms.", "Between the charges +1 and 0 this Mg's Bader charge changes by only 0.01 e, so the carriers that make that difference probably lie mostly on the host's atoms.", "Between the charges 0 and −1 this Mg's Bader charge changes by only 0.01 e, so the carriers that make that difference probably lie mostly on the host's atoms."], "on HSE06": ["Our DFT code then relaxed the perfect cell and four of the defect's structures in HSE06, on the same lattice. The perfect cell's atoms moved by up to 0.01 Å, which gained 0.02 eV, and the defect's structures were given the same moves beforehand. The valence-band top and the gap of 6.46 eV are HSE06's by our DFT code for the crystal's own cell, whose atoms were relaxed likewise, but on a k-mesh and with its symmetry kept. That widened the gap by 0.01 eV.", "The study in r²SCAN has these doubts. At a charge of −1, but for the move of the conduction-band bottom to HSE06's, electrons are bound hardly more deeply than in the perfect crystal, if at all, and may lie on the host. So that charge isn't counted. Whether a charge more negative than 0 is stable isn't known, since that turns on an energy that this method can't give. The hybrid started only from its structures, so a level beside a charge of −1 isn't settled here either.", "A charge more negative than 0 would be unusual for this defect, and isn't counted.", "At each structure's end our DFT code searched for a lower electronic state, with the net spin free. The atoms were held in that search, so it can miss a state that is lower only once they have moved. For the states that count it found none more than 0.03 eV lower.", "With r²SCAN, VASP also relaxed the states that are stable or nearly so in a larger supercell, of 252 atoms whose images lie 14.5 Å apart, and corrected them likewise. That changed their energies by +0.02 eV at +2, −0.03 eV at +1, −0.01 eV at 0 and +0.02 eV at −1. HSE06 wasn't run in that cell, and its energies at those charges are given the same changes. Any other charge takes the change of the nearest one that was repeated.", "As the Fermi level rises through the gap, the defect's charge seems to go from +2 to +1, then 0, then −1. (+2/+1) lies 5.25 eV above the valence-band top and 1.21 eV below the conduction-band bottom. (+1/0) lies 5.37 eV above the valence-band top and 1.09 eV below the conduction-band bottom. (0/−1) isn't settled, and came out 6.02 eV above the valence-band top and 0.44 eV below the conduction-band bottom.", "Counting from the valence-band top, the study from r²SCAN's energies, in HSE06's gap of 6.45 eV on r²SCAN's structure, has (+2/+1) at 5.29 eV; (+1/0) at 5.33 eV; (0/−1) at 5.90 eV. Not all of that study's levels are settled.", "At a charge of +2, it has 6 O at 1.90 to 2.12 Å. At a charge of +1, with one unpaired electron and 70% of the atoms' spin on one Zr, it has 6 O at 1.92 to 2.20 Å. At a charge of 0, it has 4 O at 1.86 to 2.01 Å, and one Si atom has moved 1.2 Å away from it. At a charge of −1, with one unpaired electron and 75% of the atoms' spin on two Zr, it has 4 O at 1.88 to 2.00 Å, and one Si atom has moved 1.2 Å away from it.", "The defect's own relaxation in HSE06 gained 0.01 eV at +2, 0.14 eV at +1, 0.01 eV at 0 and 0.02 eV at −1.", "At a charge of +1 the defect can capture a hole from the valence-band top, which frees 5.25 eV. The atoms then move, by 1.4 amu^½ Å in mass-weighted distance, and give 0.99 eV to phonons, so the emission peaks at 4.26 eV. Of that relaxation, 0.35 eV is the correction for the cell's size, mostly for the ions' polarisation beyond it. The motion and its forces are only those within the cell. By the forces that set off that motion, the phonons' mean energy is 88 meV, and so the Huang–Rhys factor is 11. That makes the band 0.70 eV wide at half its height in the cold, and 0.72 eV at 300 K. The two states' parabolas cross 4.6 eV up, which is the classical barrier to capture without light. Any error in HSE06's gap passes into these energies. Stiff modes rule the phonons' mean energy, so the Huang–Rhys factor is a lower bound. This hybrid's light, as it's calculated here, wasn't checked against measurement.", "The charge +1 is stable by only 0.06 eV, which is within this method's error, so it may not be stable at all. HSE06 often makes so wide a gap too narrow, by a few tenths of an eV or, in the widest, by over 2 eV, so levels may lie further from one edge or both than is given, and one just inside the true gap may be missed."], "on DD-RSH-CAM": ["Our DFT code then relaxed the perfect cell and four of the defect's structures in DD-RSH-CAM, on the same lattice. The perfect cell's atoms moved by up to 0.01 Å, which gained 0.13 eV, and the defect's structures were given the same moves beforehand. The valence-band top and the gap of 8.00 eV are DD-RSH-CAM's by our DFT code for the crystal's own cell, whose atoms were relaxed likewise, but on a k-mesh and with its symmetry kept. That narrowed the gap by 0.01 eV. DD-RSH-CAM's share of exact exchange falls from 100% at short range to 26% at long range, which is the inverse of the crystal's electronic permittivity, and is half way between at 0.3 Å. Where a band edge is made of d levels whose shell isn't full, DD-RSH-CAM's gap can be far too wide: by 1 to 3 eV in the monoxides from MnO to NiO (Liu et al., 2020, J. Phys.: Condens. Matter 32, 015502). In our tests it is 0.7 eV too wide in TiO₂, whose shell is empty, and in LiCoO₂, whose cobalt has no moment, it is 6.5 eV where HSE06 gives 4.2.", "The study in r²SCAN has these doubts. At a charge of −1, but for the move of the conduction-band bottom to HSE06's, electrons are bound hardly more deeply than in the perfect crystal, if at all, and may lie on the host. So that charge isn't counted. Whether a charge more negative than 0 is stable isn't known, since that turns on an energy that this method can't give. The hybrid started only from its structures, so a level beside a charge of −1 isn't settled here either.", "A charge more negative than 0 would be unusual for this defect, and isn't counted.", "At each structure's end our DFT code searched for a lower electronic state, with the net spin free. The atoms were held in that search, so it can miss a state that is lower only once they have moved. For the states that count it found none more than 0.03 eV lower.", "With r²SCAN, VASP also relaxed the states that are stable or nearly so in a larger supercell, of 252 atoms whose images lie 14.5 Å apart, and corrected them likewise. That changed their energies by +0.02 eV at +2, −0.03 eV at +1, −0.01 eV at 0 and +0.02 eV at −1. DD-RSH-CAM wasn't run in that cell, and its energies at those charges are given the same changes. Any other charge takes the change of the nearest one that was repeated.", "As the Fermi level rises through the gap, the defect's charge seems to go from +2 to +1, then 0, then −1. (+2/+1) lies 6.16 eV above the valence-band top and 1.84 eV below the conduction-band bottom. (+1/0) lies 6.70 eV above the valence-band top and 1.30 eV below the conduction-band bottom. (0/−1) isn't settled, and came out 6.78 eV above the valence-band top and 1.22 eV below the conduction-band bottom.", "Counting from the valence-band top, the study from r²SCAN's energies, in HSE06's gap of 6.4 eV, has (+2/+1) at 5.29 eV; (+1/0) at 5.33 eV; (0/−1) at 5.90 eV. That puts (+2/+1) 1.16 eV, (+1/0) 1.12 eV and (0/−1) 0.55 eV below HSE06's conduction-band bottom. Not all of that study's levels are settled.", "At a charge of +2, it has 6 O at 1.89 to 2.12 Å. At a charge of +1, with one unpaired electron and 72% of the atoms' spin on one Zr, it has 6 O at 1.90 to 2.20 Å. At a charge of 0, it has 4 O at 1.85 to 2.00 Å, and one Si atom has moved 1.2 Å away from it. At a charge of −1, with one unpaired electron and 74% of the atoms' spin on one Zr, it has 4 O at 1.86 to 1.98 Å, and one Si atom has moved 1.2 Å away from it.", "The defect's own relaxation in DD-RSH-CAM gained 0.03 eV at +2, 0.31 eV at +1, 0.06 eV at 0 and 0.36 eV at −1.", "At a charge of +1 the defect can capture a hole from the valence-band top, which frees 6.16 eV. The atoms then move, by 1.5 amu^½ Å in mass-weighted distance, and give 1.07 eV to phonons, so the emission peaks at 5.08 eV. Of that relaxation, 0.36 eV is the correction for the cell's size, mostly for the ions' polarisation beyond it. The motion and its forces are only those within the cell. By the forces that set off that motion, the phonons' mean energy is 89 meV, and so the Huang–Rhys factor is 12. That makes the band 0.73 eV wide at half its height in the cold, and 0.75 eV at 300 K. The two states' parabolas cross 6.0 eV up, which is the classical barrier to capture without light. Any error in DD-RSH-CAM's gap passes into these energies. Stiff modes rule the phonons' mean energy, so the Huang–Rhys factor is a lower bound. This hybrid's light, as it's calculated here, wasn't checked against measurement."]}, "run_times": ["HSE06 single point, with a search for lower states, in our DFT code, 2 runs (96 to 97 atoms): 155 to 1,209 s each on 8 vCPUs (AMD EPYC, Intel Xeon).", "HSE06 relaxation, with a search for lower states, in our DFT code, 5 runs (96 to 97 atoms): 445 to 5,401 s each on 8 vCPUs (Intel Xeon).", "HSE06 band edges of the host in our DFT code (12 atoms): 14 s on 16 vCPUs (AMD EPYC).", "HSE06 relaxation of the host's own cell in our DFT code (12 atoms): 37 s on 8 vCPUs (Intel Xeon).", "HSE06 band edges of the host in our DFT code (12 atoms): 145 s on 8 vCPUs (Intel Xeon).", "DD-RSH-CAM single point, with a search for lower states, in our DFT code, 2 runs (96 to 97 atoms): 566 to 729 s each on 8 vCPUs (AMD EPYC, Intel Xeon).", "DD-RSH-CAM relaxation, with a search for lower states, in our DFT code, 5 runs (96 to 97 atoms): 405 to 7,794 s each on 8 vCPUs (AMD EPYC, Intel Xeon).", "DD-RSH-CAM band edges of the host in our DFT code (12 atoms): 18 s on 16 vCPUs (AMD EPYC).", "DD-RSH-CAM relaxation of the host's own cell in our DFT code (12 atoms): 68 s on 8 vCPUs (AMD EPYC).", "DD-RSH-CAM band edges of the host in our DFT code (12 atoms): 216 s on 8 vCPUs (Intel Xeon).", "HSE06 single point of a reference in our DFT code (2 atoms): 24 s on 8 vCPUs (AMD EPYC).", "r²SCAN single point, with a search for lower states, in our DFT code, 5 runs (96 to 97 atoms): 105 to 214 s each on 8 vCPUs (AMD EPYC, Intel Xeon).", "r²SCAN single point of a reference in our DFT code (2 atoms): 4 s on 8 vCPUs (AMD EPYC).", "G₀W₀ of the host in our DFT code (12 atoms): 8 s on 16 vCPUs (AMD EPYC).", "G₀W₀ of a doped supercell in our DFT code, 2 runs (97 atoms): 56 to 90 s each on 16 vCPUs (AMD EPYC, Intel Xeon)."]}